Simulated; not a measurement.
{"formula": "Na3MnSiO4(CO3)", "space_group": "P2_1/m", "property": "magnetic ground state among collinear orders", "method": {"name": "r²SCAN+U (U = 1.7 eV on Mn)", "program": "dft", "known_error": "On oxides and halides with a U in our tests, it told rightly whether a magnet has a net moment or is an antiferromagnet in 158 of 184, missed measured ordered moments by 0.3 μB on average, and gave an order to 10 of 11 that really have none. Its competing phases and elements may have used any of our builds. Put on one zero, their energies agreed within 0.13 meV per atom in nine of ten, but about one magnetic run in fifty ended in another state."}, "notes": ["The moments are spins alone, and a site's is that within a sphere whose radius is about 0.4 of its atom's shortest bond.", "A label such as O1 counts that element's sites, in the structure's order.", "In our tests on oxides, the gap in r²SCAN with a U missed measured ones by 0.5 eV on average, and was about as often too wide as too narrow."], "caution": "Some of these results are doubtful; see the notes after them.", "structure": {"cell": {"a": 5.186, "b": 6.398, "c": 9.046, "beta": 90.67}, "sites": [["Na", "2e", 0.2208, 0.25, 0.0942], ["Na", "4f", 0.2591, 0.5045, 0.7371], ["Mn", "2e", 0.7822, 0.25, 0.6466], ["Si", "2e", 0.312, 0.25, 0.427], ["C", "2e", 0.7186, 0.25, 0.945], ["O", "2e", 0.162, 0.25, 0.5804], ["O", "2e", 0.4917, 0.25, 0.8896], ["O", "2e", 0.6267, 0.25, 0.4572], ["O", "2e", 0.7604, 0.25, 0.0847], ["O", "2e", 0.9177, 0.25, 0.8578], ["O", "4f", 0.249, 0.0485, 0.3201]], "relaxed_in": "r²SCAN+U (U = 1.7 eV on Mn)", "starting_structure": "a calculated one from the Materials Project"}, "values": {"magnetic_order": "antiferromagnetic", "kind_of_order_is_decided_in_this_method": true, "net_moment_μB_per_formula_unit": 0.0, "site_moments_μB": {"Mn": [3.3, -3.3], "O1": [0.06, -0.06]}, "list_of_orders": [{"order": "the ground state's order (spins opposed in none of the Mn–Mn pairs at 4.74 Å, all at 5.07 Å and none at 7.48 Å)", "energy_meV_per_magnetic_atom": -2.5}, {"order": "spins opposed in none of the Mn–Mn pairs at 4.74 Å, all at 5.07 Å and all at 7.48 Å", "energy_meV_per_magnetic_atom": -2.5}, {"order": "spins opposed in all of the Mn–Mn pairs at 4.74 Å, none at 5.07 Å and all at 7.48 Å", "energy_meV_per_magnetic_atom": -2.0}, {"order": "spins opposed in all of the Mn–Mn pairs at 4.74 Å, none at 5.07 Å and none at 7.48 Å", "energy_meV_per_magnetic_atom": -2.0}, {"order": "parallel spins", "energy_meV_per_magnetic_atom": 0}]}, "ground_state": {"method": "r²SCAN+U", "program": "dft", "energy_above_hull_meV_per_atom": 0}, "notes_on_the_results": {"notes": ["By their coarse meshes of k-points, the list's energies can be several meV off.", "Spins are parallel out to 4.74 Å, and opposed in all of the Mn–Mn pairs at 5.07 Å and in all at 5.19 Å. The spins form alternating (102) layers, 3.4 Å apart.", "This is the lowest state found from ten collinear starts. The list's distances and energies, per Mn, are from rougher runs with fewer k-points, on the structure relaxed from parallel spins. With the full k-points, and relaxed only where that promised a gain, this state lies 2.5 meV per Mn below parallel spins. Relaxing this order promised next to no gain, so its structure is the one to which the parallel start relaxed. The list leaves out further states, from −1.3 up.", "The electrons with a U may settle in several states, and this is the lowest that a search found in this cell."]}}